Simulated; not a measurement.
{"formula": "C18H14N2O2", "space_group": "P-1", "property": "band gap", "method": {"name": "HSE06, without phonons or spin–orbit coupling, but for the values that name the coupling", "program": "dft", "known_error": ""}, "notes": ["HSE06's band edges were sought on its k-mesh, at points where the ground state's bands lie at or near their edges, and where its own levels pointed to a narrower gap. So a place that symmetry doesn't fix is usually taken from those bands, and is only rough.", "Coordinates of k are in the reciprocal axes of the conventional cell."], "values": {"band_gap_eV": 3.49, "gap_type": "indirect", "valence_top_at": "zone-boundary point k = (0, 0, 0.5)", "conduction_bottom_at": "near k = (0.5, 0.28, −0.08)", "least_direct_gap_eV": 3.62, "least_direct_gap_at": "zone-boundary point k = (0.5, 0, 0)", "band_gap_with_spin_orbit_eV": 3.49}, "structure": {"cell": {"a": 5.425, "b": 8.504, "c": 14.934, "alpha": 84.85, "beta": 86.51, "gamma": 74.69}, "sites": [["C", "2i", 0.0318, 0.3809, 0.3884], ["C", "2i", 0.0547, 0.8609, 0.2786], ["C", "2i", 0.0649, 0.1118, 0.3415], ["C", "2i", 0.07, 0.1812, 0.0871], ["C", "2i", 0.109, 0.6808, 0.1632], ["C", "2i", 0.1545, 0.2525, 0.3372], ["C", "2i", 0.1427, 0.9017, 0.6006], ["C", "2i", 0.1701, 0.1808, 0.013], ["C", "2i", 0.1628, 0.0839, 0.7902], ["C", "2i", 0.1795, 0.6296, 0.5559], ["C", "2i", 0.224, 0.713, 0.2381], ["C", "2i", 0.2188, 0.5471, 0.1146], ["C", "2i", 0.2281, 0.0565, 0.5935], ["C", "2i", 0.2639, 0.7711, 0.5504], ["C", "2i", 0.2921, 0.1907, 0.924], ["C", "2i", 0.4552, 0.613, 0.2656], ["C", "2i", 0.4518, 0.4451, 0.1433], ["C", "2i", 0.4299, 0.5227, 0.7828], ["H", "2i", -0.0199, 0.1828, 0.1526], ["H", "2i", 0.0989, 0.4907, 0.3839], ["H", "2i", 0.1288, 0.5211, 0.057], ["H", "2i", 0.2308, 0.1053, 0.5233], ["H", "2i", 0.2745, 0.5292, 0.5158], ["H", "2i", 0.3195, 0.2593, 0.2937], ["H", "2i", 0.2502, 0.6037, 0.7611], ["H", "2i", 0.3291, 0.9955, 0.2474], ["H", "2i", 0.3683, 0.2986, 0.9156], ["H", "2i", 0.4209, 0.0341, 0.6188], ["H", "2i", 0.4248, 0.7813, 0.5055], ["H", "2i", 0.4524, 0.083, 0.9151], ["H", "2i", 0.4606, 0.6626, 0.8923], ["H", "2i", 0.4548, 0.362, 0.6762], ["O", "2i", 0.0557, 0.1876, 0.6383], ["O", "2i", 0.3426, 0.9617, 0.7893], ["N", "2i", 0.1203, 0.1981, 0.8519], ["N", "2i", 0.185, 0.9817, 0.2913]], "relaxed_in": "r²SCAN+rVV10", "starting_structure": "a measured one from the Crystallography Open Database"}, "ground_state": {"method": "r²SCAN+rVV10", "program": "dft", "energy_above_hull_meV_per_atom": 267, "band_gap_eV": 2.65, "magnetic_order": "none"}, "notes_on_the_results": {"notes": ["Spin–orbit coupling doesn't change the gap in r²SCAN on this structure, and so is taken not to change HSE06's.", "The remaining notes are on the crystal's structure and ground state.", "Its volume ends 6% smaller than in the measured structure from which it began. The calculation leaves out thermal and zero-point expansion."]}, "run_times": {"this_property": ["HSE06 single point with band energies (72 atoms, 18 k-points, bands at 8 k-points): 77 s on 32 vCPUs (Intel Xeon).", "r²SCAN single point, 2 runs (72 atoms): 16 s (18 k-points) and 17 s (80 k-points) on 16 vCPUs.", "r²SCAN single point with band energies, 2 runs (72 atoms, 18 k-points): 24 s (bands at 45 k-points) and 29 s (bands at 71 k-points) on 16 vCPUs (Intel Xeon).", "r²SCAN+SOC single point with band energies (72 atoms, 18 k-points, with a search for the band edges over many further k-points): 25 s on 16 vCPUs (AMD EPYC).", "Together these used 71 vCPU-minutes.", "Of these, the runs added for a study of the band edges with spin–orbit coupling (methods run: r²SCAN, r²SCAN+SOC) used 30 vCPU-minutes.", "A calculation may also rest on runs that weren't added for it."]}}